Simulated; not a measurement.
{"formula": "VZnSn4", "space_group": "P4/mcc", "property": "Bader charges", "method": {"name": "r²SCAN, with Bader's analysis of the density", "program": "our DFT code", "known_error": "In our tests on over 100 crystals, our DFT code's and VASP's mean charges of an element differed by 0.01 e in the median, and by about 0.3 e at most, in perchlorates, where our DFT code's match a calculation with all the electrons."}, "notes": ["A Bader charge is not an oxidation state: in a salt it's usually smaller, and in an alloy it also counts how the atoms share the space.", "Our own script averages the atoms' charges, and gives any maximum of the density on a bond between two like atoms of a non-metal or metalloid to those atoms.", "Electrons between the atoms, as in an electride, count as an atom's unless the density has a maximum there.", "The values leave out spin–orbit coupling.", "The remaining notes are on the crystal's structure and ground state.", "r²SCAN puts grey tin, the reference for Sn, about 0.1 eV per atom too far below white tin, the metal (against the real difference in Mehl et al., arXiv:2010.07168). So a metal's formation energy can be about 0.1 eV too high for each Sn atom, as our fit to measured intermetallics also finds, with a wide scatter. That changes its energy above the hull only where elemental Sn is a competing phase."], "caution": "The crystal's structure or ground state is in some doubt; see the notes after the results.", "values": {"mean_charges_e": {"V": 0.56, "Zn": 0.05, "Sn": -0.15}, "mean_basin_volumes_Å3": {"V": 12.8, "Zn": 17.2, "Sn": 25.2}}, "structure": {"cell": {"a": 6.863, "c": 5.559}, "sites": [["V", "2a", 0, 0, 0.25], ["Zn", "2c", 0.5, 0.5, 0.25], ["Sn", "8m", 0.1391, 0.3305, 0]], "relaxed_in": "r²SCAN", "starting_structure": "a calculated one from the Alexandria database"}, "ground_state": {"method": "r²SCAN", "program": "our DFT code", "energy_above_hull_meV_per_atom": 149, "magnetic_order": "antiferromagnetic"}, "notes_on_the_results": {"notes": ["The remaining notes are on the crystal's structure and ground state.", "Only some starts reach its moments, and DFT often gives such a metal moments that the real one lacks, so this one's may not be real."]}, "run_times": {"this_property": ["Our DFT code, r²SCAN single point with Bader charges (12 atoms, 350 k-points, spin-polarised): 57 s on 16 vCPUs (Intel Xeon)."]}}